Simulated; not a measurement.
{"material": "amorphous SiO₂/largely crystalline HfO₂ with an oxide layer of 50% Be and 50% P, at 3.6×10¹⁴ cations/cm²", "family": "thinner and thicker dipole layers between amorphous silica and largely crystalline hafnia", "design": {"dopant": "P", "codopant": "Be", "share": 50, "cations": 4}, "added_cations_1e14_per_cm2": {"Be": 1.81, "P": 1.81}, "method": "Learned potentials made this structure. NEP89 quenched the two films, and PET-MAD relaxed them, and then, with every mass set to 25 u, melted the middle of the stack at 5000 K, held it at 3200 K for 4.5 ps, cooled it to 1400 K in 9 ps and then to 100 K, and relaxed it. r²SCAN at 500 eV (PAW, Γ point, dipole correction) then relaxed it for up to 12 steps, towards 0.12 eV/Å. Atoms tagged 0 stayed where the potentials put them, and those tagged 2 moved as one body. The undoped stacks' and crystalline oxides' values were calculated beforehand in the DFT code, with the same PAW files. A threshold shift is the vacuum step of a blank, which is the same stack with a layer of HfO₂, less this stack's. In trials with P alone, at eight cations a cell, no chain of bonds joined the silica to the hafnia in 3 of 16 cells. The shift of such a cell is that of two separate faces with the oxide between them, and not of a bonded gate stack. The blank's layer has as many cations as this one. What HSE06 adds to the blank is taken from a blank with eight. No cell was tested for whether bonds still join the silica to the hafnia.", "check_against_measurements": "At this dose the method failed its check. With La, Al and Y, mean shifts from the blank were 0.165 V off, where predicting no shift gives 0.166, though the three came out in the measured order. From the stack with no layer, which wasn't the check's zero, they were 0.05 V off. The measured values were interpolated or scaled from other doses, and the other elements and quantities are unchecked at this one. No measured shift was compared for Be. No measured shift was compared for P.", "limits": "There is no silicon channel, gate metal or fixed charge, and the layer was put at the interface by hand. The potentials have no explicit long-range electrostatics. PET-MAD's energies favour large dipoles more than r²SCAN's do, so it probably exaggerates differences between layers. The slab's free faces can set its gap. The melt's height is fixed by an assumed volume for each oxide, which the added thickness mostly repeats.", "note": "This is one small glass. Its step scatters from glass to glass by 0.6 to 1.2 V, depending on the layer, so only the mean of many is a prediction. A state's shares are as the DFT code divides it among the atoms, and another division would give other shares.", "zero_of_the_shifts": "The blank only adds HfO₂ to HfO₂, which should shift nothing, yet its vacuum step lies 0.21 ± 0.05 V from that of the stack with no layer, for an unknown cause. So the zero of these shifts is unsure by about that much, and those from the blank were mostly more negative than the measured ones. This layer's mean shift is negative from the blank and positive from the stack with no layer, so the calculation doesn't show which way it moves a threshold.", "threshold_shift_of_all_cells_V": {"mean": -0.17, "standard_error": 0.089, "cells": 127, "mean_from_the_stack_with_no_layer": 0.041}, "r2SCAN": {"vacuum_step_hafnia_less_silica_eV": -2.864, "slab_gap_eV": 3.198, "highest_filled_state_shares": {"O": 0.94, "Si": 0.04, "Hf": 0.0, "P": 0.0, "Be": 0.02}, "lowest_empty_state_shares": {"O": 0.4, "Si": 0.0, "Hf": 0.6, "P": 0.0, "Be": 0.0}, "threshold_shift_V": 1.453, "largest_force_left_eV_per_angstrom": 0.112, "dopants": {"Be": {"effective_coordination_number": 3.13, "oxygen_bond_angstrom": 1.57, "share_of_its_oxygens_on_Si": 0.71, "share_of_its_oxygens_on_Hf": 0.14}, "P": {"effective_coordination_number": 3.95, "oxygen_bond_angstrom": 1.534, "share_of_its_oxygens_on_Si": 0.38, "share_of_its_oxygens_on_Hf": 0.38}}, "Si_O_Si_bridges": 43, "oxygens_on_one_Si": 10, "O_O_bonds": 0}, "structure_from_the_learned_potentials": {"cell_angstrom": [10.5, 10.5, 28.0], "elements": "O Si O Si O O Si Si O Si O Si O O O O Si O O O O Si Si O O O Si O O O O O Si O O O O Si O O O O Si O O Si Si Si O O O Si O O Si O O O O O O Si Si O O O O O Si Si Si Si O Hf O O Hf O O O Hf Hf O O O Hf O Hf O Hf O O Hf O O O O Hf O O O O O Hf Hf O O Hf Hf O O Hf Hf O Hf O O Hf O O O O O O O O Hf O Hf O Hf O O O O O O Hf O O O Hf Hf Hf O P O Be O O O Be O P O", "tags": "00111000011111000101011110011001010101110110101111110011011000000000001111222222211212111121222212111111212122222222212111122221112212121111211111111111111", "positions_angstrom": [[10.264, 2.8, 5.499], [2.263, 7.018, 7.043], [3.006, 6.62, 13.132], [7.043, 10.384, 12.288], [4.015, 7.477, 10.825], [3.798, 2.827, 8.288], [10.419, 5.594, 7.539], [8.931, 3.667, 6.008], [3.517, 6.931, 6.04], [4.384, 7.011, 12.342], [4.483, 1.057, 10.102], [3.815, 2.514, 9.907], [7.039, 3.664, 11.389], [6.431, 9.934, 10.839], [2.628, 7.058, 8.624], [5.298, 7.05, 7.864], [6.586, 6.3, 8.456], [7.808, 9.147, 12.904], [7.691, 7.498, 8.521], [9.002, 6.571, 10.685], [1.378, 5.684, 6.86], [9.392, 8.056, 15.526], [4.426, 9.869, 13.458], [9.201, 2.605, 10.067], [7.945, 8.842, 15.411], [4.754, 1.205, 6.347], [3.985, 2.627, 6.684], [6.894, 1.733, 9.613], [0.911, 0.214, 11.183], [5.816, 10.239, 8.317], [1.142, 0.468, 6.129], [4.946, 8.346, 13.074], [9.658, 3.0, 8.569], [3.23, 10.447, 12.491], [2.437, 2.69, 6.135], [2.131, 5.704, 10.862], [10.167, 6.987, 8.315], [5.828, 4.689, 11.051], [4.579, 3.756, 10.592], [5.748, 0.29, 13.236], [7.506, 3.908, 5.221], [1.52, 8.301, 10.596], [5.921, 0.453, 9.719], [3.308, 9.922, 7.439], [2.081, 4.225, 13.131], [5.055, 7.336, 6.277], [0.62, 9.534, 10.054], [9.081, 7.521, 9.431], [6.285, 5.678, 9.888], [7.922, 1.245, 12.012], [9.576, 9.03, 9.899], [1.806, 5.728, 12.47], [1.452, 8.335, 6.535], [1.031, 9.946, 8.536], [2.558, 7.135, 10.198], [2.504, 2.214, 10.859], [5.306, 8.948, 6.053], [0.34, 6.2, 12.684], [5.329, 5.676, 12.258], [5.923, 6.235, 5.411], [10.247, 4.506, 8.721], [1.723, 9.815, 7.114], [6.281, 4.722, 5.983], [6.855, 5.044, 7.472], [4.933, 3.802, 6.055], [8.547, 2.899, 7.39], [9.44, 5.187, 6.318], [0.447, 2.175, 7.984], [0.943, 2.064, 6.414], [4.836, 10.209, 7.012], [2.132, 1.018, 11.92], [7.786, 2.344, 10.822], [9.361, 5.216, 17.187], [0.684, 9.2, 17.44], [0.583, 6.364, 22.715], [0.578, 8.806, 22.777], [9.332, 2.418, 22.354], [2.329, 6.413, 20.756], [4.078, 6.363, 22.714], [2.33, 1.166, 20.772], [2.329, 7.659, 22.346], [4.213, 3.863, 16.8], [9.225, 2.702, 16.98], [9.329, 9.138, 20.963], [5.554, 8.077, 17.443], [5.832, 2.418, 22.354], [5.926, 0.04, 17.083], [5.848, 1.413, 18.541], [7.696, 4.616, 15.225], [2.237, 6.371, 18.598], [5.826, 6.417, 20.756], [0.565, 5.162, 19.066], [0.582, 5.001, 21.238], [2.33, 3.884, 20.957], [7.581, 8.806, 22.779], [0.58, 3.563, 22.773], [7.513, 0.03, 19.113], [9.33, 7.662, 22.347], [7.55, 2.517, 18.806], [2.699, 8.008, 17.473], [7.592, 7.73, 18.914], [2.348, 4.872, 17.135], [5.922, 2.716, 16.864], [9.338, 6.549, 18.693], [4.08, 10.252, 21.254], [4.03, 9.757, 15.027], [9.333, 6.414, 20.76], [0.398, 3.942, 17.125], [7.581, 10.254, 21.257], [5.832, 3.888, 20.959], [7.581, 1.121, 22.731], [2.33, 2.416, 22.355], [0.58, 10.253, 21.255], [9.334, 3.884, 20.955], [7.583, 5.0, 21.236], [0.583, 1.119, 22.731], [4.078, 8.804, 22.775], [9.31, 1.383, 18.585], [4.081, 1.118, 22.73], [3.862, 2.572, 18.306], [4.078, 5.623, 19.115], [8.479, 5.277, 12.937], [0.628, 0.004, 19.152], [5.831, 9.142, 20.967], [7.584, 3.563, 22.769], [5.831, 1.17, 20.772], [5.829, 7.66, 22.346], [0.315, 8.774, 15.465], [7.492, 9.212, 17.508], [9.342, 10.357, 17.331], [4.08, 5.0, 21.238], [2.329, 9.139, 20.964], [5.707, 5.211, 17.068], [9.331, 1.165, 20.774], [0.589, 7.682, 18.813], [7.578, 6.366, 22.709], [2.246, 0.069, 17.089], [2.343, 1.233, 18.712], [7.546, 5.194, 19.001], [0.748, 2.472, 18.455], [4.079, 3.561, 22.771], [7.576, 3.949, 17.208], [4.089, 9.464, 16.96], [5.907, 6.49, 18.628], [9.298, 6.585, 14.868], [8.043, 5.764, 14.283], [6.938, 6.815, 14.221], [9.482, 6.053, 12.002], [0.916, 3.331, 15.214], [9.28, 7.886, 17.163], [1.792, 1.827, 13.384], [7.28, 8.323, 14.035], [4.105, 0.02, 19.024], [2.045, 3.132, 14.203], [3.373, 3.148, 15.016]]}, "structure_after_r2SCAN": {"cell_angstrom": [10.5, 10.5, 28.0], "elements": "O Si O Si O O Si Si O Si O Si O O O O Si O O O O Si Si O O O Si O O O O O Si O O O O Si O O O O Si O O Si Si Si O O O Si O O Si O O O O O O Si Si O O O O O Si Si Si Si O Hf O O Hf O O O Hf Hf O O O Hf O Hf O Hf O O Hf O O O O Hf O O O O O Hf Hf O O Hf Hf O O Hf Hf O Hf O O Hf O O O O O O O O Hf O Hf O Hf O O O O O O Hf O O O Hf Hf Hf O P O Be O O O Be O P O", "tags": "00111000011111000101011110011001010101110110101111110011011000000000001111222222211212111121222212111111212122222222212111122221112212121111211111111111111", "positions_angstrom": [[10.264, 2.8, 5.499], [2.263, 7.018, 7.043], [2.939, 6.615, 13.151], [7.014, 10.336, 12.254], [3.932, 7.522, 10.862], [3.798, 2.827, 8.288], [10.419, 5.594, 7.539], [8.931, 3.667, 6.008], [3.517, 6.931, 6.04], [4.317, 6.983, 12.341], [4.478, 1.078, 10.111], [3.79, 2.52, 9.887], [6.97, 3.597, 11.397], [6.378, 9.912, 10.818], [2.628, 7.058, 8.624], [5.298, 7.05, 7.864], [6.586, 6.3, 8.456], [7.65, 9.013, 12.868], [7.691, 7.498, 8.521], [9.056, 6.622, 10.672], [1.378, 5.684, 6.86], [8.847, 8.258, 15.26], [4.327, 9.921, 13.336], [9.189, 2.612, 10.075], [7.314, 8.89, 15.264], [4.754, 1.205, 6.347], [3.985, 2.627, 6.684], [6.907, 1.705, 9.599], [0.808, 0.247, 11.138], [5.816, 10.239, 8.317], [1.142, 0.468, 6.129], [4.934, 8.354, 13.085], [9.658, 3.0, 8.569], [3.176, 10.471, 12.332], [2.437, 2.69, 6.135], [2.03, 5.765, 10.869], [10.167, 6.987, 8.315], [5.796, 4.663, 11.025], [4.525, 3.772, 10.572], [5.698, 0.274, 13.192], [7.506, 3.908, 5.221], [1.449, 8.329, 10.593], [5.9, 0.458, 9.708], [3.308, 9.922, 7.439], [1.988, 4.208, 13.03], [5.055, 7.336, 6.277], [0.558, 9.555, 10.024], [9.079, 7.543, 9.405], [6.306, 5.666, 9.894], [7.914, 1.183, 11.996], [9.518, 9.074, 9.848], [1.71, 5.749, 12.466], [1.452, 8.335, 6.535], [1.031, 9.946, 8.536], [2.493, 7.175, 10.189], [2.445, 2.228, 10.789], [5.306, 8.948, 6.053], [0.238, 6.152, 12.782], [5.227, 5.645, 12.209], [5.923, 6.235, 5.411], [10.247, 4.506, 8.721], [1.723, 9.815, 7.114], [6.281, 4.722, 5.983], [6.855, 5.044, 7.472], [4.933, 3.802, 6.055], [8.547, 2.899, 7.39], [9.44, 5.187, 6.318], [0.447, 2.175, 7.984], [0.943, 2.064, 6.414], [4.836, 10.209, 7.012], [2.043, 1.04, 11.828], [7.774, 2.313, 10.818], [8.96, 5.342, 16.952], [0.228, 9.326, 17.15], [0.143, 6.473, 22.461], [0.138, 8.915, 22.523], [8.892, 2.527, 22.1], [1.888, 6.522, 20.503], [3.638, 6.472, 22.46], [1.889, 1.275, 20.519], [1.888, 7.768, 22.092], [3.801, 4.077, 16.735], [8.82, 2.821, 16.747], [8.889, 9.247, 20.71], [5.069, 8.223, 17.317], [5.391, 2.527, 22.1], [5.475, 0.188, 16.884], [5.413, 1.553, 18.324], [7.421, 4.611, 14.998], [1.786, 6.497, 18.34], [5.386, 6.526, 20.502], [0.138, 5.285, 18.829], [0.142, 5.109, 20.984], [1.889, 3.993, 20.703], [7.14, 8.915, 22.525], [0.14, 3.671, 22.519], [7.074, 0.153, 18.901], [8.889, 7.771, 22.093], [7.145, 2.626, 18.576], [2.23, 8.131, 17.212], [7.164, 7.832, 18.678], [1.887, 5.034, 16.878], [5.473, 2.886, 16.72], [8.913, 6.682, 18.428], [3.64, 10.361, 21.001], [3.758, 9.824, 14.842], [8.892, 6.523, 20.506], [-0.021, 4.052, 16.857], [7.141, 10.363, 21.003], [5.391, 3.997, 20.706], [7.141, 1.229, 22.478], [1.89, 2.524, 22.101], [0.14, 10.361, 21.001], [8.893, 3.993, 20.701], [7.143, 5.109, 20.982], [0.143, 1.228, 22.477], [3.638, 8.913, 22.521], [8.889, 1.505, 18.338], [3.641, 1.227, 22.476], [3.434, 2.703, 18.178], [3.649, 5.644, 18.802], [8.221, 5.416, 12.772], [0.192, 0.113, 18.891], [5.391, 9.251, 20.713], [7.143, 3.672, 22.515], [5.39, 1.279, 20.519], [5.389, 7.769, 22.092], [-0.253, 9.035, 15.189], [7.022, 9.338, 17.3], [8.867, 10.499, 17.095], [3.639, 5.109, 20.984], [1.889, 9.248, 20.71], [5.36, 5.386, 16.797], [8.89, 1.274, 20.52], [0.149, 7.807, 18.552], [7.138, 6.474, 22.456], [1.81, 0.199, 16.828], [1.906, 1.35, 18.46], [7.129, 5.302, 18.773], [0.338, 2.604, 18.204], [3.639, 3.67, 22.517], [7.172, 4.057, 16.975], [3.645, 9.59, 16.768], [5.494, 6.601, 18.388], [8.887, 6.741, 14.7], [7.714, 5.821, 14.116], [6.515, 6.752, 14.136], [9.408, 6.116, 12.017], [0.596, 3.351, 14.998], [8.846, 8.044, 16.918], [1.667, 1.81, 13.302], [6.645, 8.279, 13.806], [3.644, 0.12, 18.797], [1.818, 3.136, 14.101], [3.066, 3.165, 15.024]]}, "run_times": ["melt and quench of 2 cells with the learned potential PET-MAD, 64 runs (155 atoms): 3,953 to 5,178 s each on 4 vCPUs (AMD EPYC).", "r²SCAN relaxation, 128 runs (155 atoms): 99 to 904 s each on 16 vCPUs (AMD EPYC, Intel Xeon).", "HSE06 single point, 3 runs (155 atoms): 358 to 512 s each on 16 vCPUs (AMD EPYC)."]}